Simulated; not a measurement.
{"formula": "YNbO2(SeO3)2", "space_group": "Cmce", "property": "large polarons", "method": {"name": "r²SCAN, by Fröhlich's model and Feynman's solution of it, from the band masses, the Born charges and the vibrations at Γ", "program": "dft", "known_error": "In our tests on six simple semiconductors and halides, the electrons' coupling lay within 20% of the value that follows from measurements in five (listed by Devreese, arXiv:cond-mat/0004497) and was half of it in CuCl (whose measured phonon we took from memory), and holes, edges of d or f bands and compounds of Pb, Bi or Po weren't tested."}, "notes": ["The remaining notes are on the crystal's structure and ground state.", "The gap in r²SCAN is typically 20 to 30% too narrow, by our tests."], "caution": "Some of these results are doubtful; see the notes after them.", "structure": {"cell": {"a": 7.582, "b": 7.964, "c": 21.573}, "sites": [["Y", "8d", 0.246, 0, 0], ["Nb", "8e", 0.25, -0.0016, 0.25], ["Se", "8f", 0, 0.147, 0.1326], ["Se", "8f", 0, 0.1851, 0.4026], ["O", "8e", 0.25, 0.2729, 0.25], ["O", "8f", 0, 0.0138, 0.5655], ["O", "8f", 0, 0.0241, 0.2713], ["O", "8f", 0, 0.0753, 0.0581], ["O", "16g", 0.1759, 0.0295, 0.1581], ["O", "16g", 0.1753, 0.2469, 0.9459]], "relaxed_in": "r²SCAN", "starting_structure": "a calculated one from the Materials Cloud three-dimensional crystals database, as copied in the data set Massive Atomic Diversity"}, "values": {"electron_frohlich_coupling": null, "electron_polaron_binding_meV": null, "electron_polaron_mass_m_e": null, "hole_frohlich_coupling": null, "hole_polaron_binding_meV": null, "hole_polaron_mass_m_e": null, "mean_longitudinal_polar_phonon_meV": null}, "ground_state": {"method": "r²SCAN", "program": "dft", "energy_above_hull_meV_per_atom": 0, "magnetic_order": "none"}, "notes_on_the_results": {"notes": ["A vibration at Γ is imaginary, at 125i cm⁻¹, so the crystal would distort. That vibration's kinetic energy is 59% Nb and 39% O. The model can't be solved with that vibration. ε∞, which doesn't depend on the vibrations, is 4.12."]}, "run_times": {"this_property": ["r²SCAN DFPT Γ-point phonons, permittivity and Born charges with their ground state (48 atoms, 24 k-points, further k-points of its own for the field's response): 11 s on one H100 GPU.", "r²SCAN single point with band energies, 2 runs (48 atoms, 18 k-points, bands at 56 k-points): 31 to 39 s each on 16 vCPUs (AMD EPYC).", "Together these used 19 vCPU-minutes and 11 s of an H100."]}}